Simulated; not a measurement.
{"formula": "NbNiRuZn", "space_group": "F-43m", "property": "plasma frequency and Fermi velocity", "method": {"name": "r²SCAN", "program": "The DFT code and BoltzTraP2 26.3.1", "known_error": "In our tests on 28 metals, its plasma frequencies missed the measured ones by 13% in the median and were mostly too high, most of all in the magnets Fe and FeSn, at 1.7 and 2.6 times the measured."}, "notes": ["BoltzTraP2 interpolated the bands from 120 irreducible k-points. The sums over the Fermi surface are at 300 K, without spin–orbit coupling. The plasma frequency is Drude's, unscreened. All electrons are taken to have one mean free path λ, which isn't calculated. Correlations that make electrons heavier are left out.", "These are the figures of the magnetic order that is given, and can change much with that order."], "caution": "The crystal's structure or ground state is in some doubt; see the notes after the results.", "values": {"plasma_frequency_eV": 3.74, "rms_fermi_velocity_1e5_m_per_s": 3.41, "resistivity_times_mean_free_path_1e-16_ohm_m2": 12.8, "spin_polarisation_of_current_percent": 41}, "structure": {"cell": {"a": 6.057}, "sites": [["Nb", "4a", 0, 0, 0], ["Ni", "4c", 0.25, 0.25, 0.25], ["Ru", "4d", 0.75, 0.75, 0.75], ["Zn", "4b", 0.5, 0.5, 0.5]], "relaxed_in": "r²SCAN", "starting_structure": "a calculated one from the Open Quantum Materials Database"}, "ground_state": {"method": "r²SCAN", "program": "dft", "energy_above_hull_meV_per_atom": 72, "magnetic_order": "ferromagnetic"}, "notes_on_the_results": {"notes": ["The mean plasma frequency is 3.14 eV for the majority spin and 2.04 eV for the minority spin, which add in squares. In these sums the two spins have 0.35 and 0.29 states per eV and atom, with root-mean-square velocities of 3.84 and 2.78 × 10⁵ m/s. With one relaxation time, the current's spin polarisation is 41%, in favour of the majority spin.", "The remaining notes are on the crystal's structure and ground state.", "DFT often gives a metal weak moments that the real one lacks, so this one's may not be real."]}, "run_times": {"this_property": ["r²SCAN single point with band energies, 3 runs (4 atoms, 16×16×16 k-mesh, spin-polarised): from 36 s (bands at 56 k-points) to 59 s (bands at 320 k-points) on 4 vCPUs (Intel Xeon), summing to 2.3 min.", "BoltzTraP2, band interpolation and Boltzmann transport, 2 runs (4 atoms, 8 bands): 6 s (56 irreducible k-points) and 7 s (120 irreducible k-points) on 4 vCPUs (AMD EPYC).", "Together these used 9.9 vCPU-minutes."]}}